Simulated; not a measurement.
{"property": "hyperfine couplings of a paramagnetic defect, as ESR and ENDOR would see them", "host": "Hf₀.₅Zr₀.₅O₂ in hafnia's polar orthorhombic form, with Hf and Zr in alternate (001) planes", "formula": "HfZrO4", "defect": "Y on a site of Zr", "symbol": "Y_Zr", "charge": 1, "spin_S": "1", "method": "Every coupling is calculated by DFT, and not measured, in the plane-wave PAW program VASP 6.6.1 (a patched build), with the tensors as in Szász, Hornos, Marsman and Gali (Phys. Rev. B 88, 075202). Each is under its method's name: the screened hybrid HSE06; DD-PBE0, an unscreened hybrid with a share of 1/ε∞ = 0.205 of exact exchange (with ε∞ from r²SCAN in our DFT code); the meta-GGA r²SCAN; or the GGA PBEsol. With less exact exchange a trapped carrier tends to spread further. The cell has 144 sites, on r²SCAN's lattice from our DFT code, with the Γ point alone, a cutoff of 400 eV and the PAW files Hf_sv, O, Y_sv and Zr_sv_GW. The starting structure and the spin came from an earlier search over sites, shapes and spins, in r²SCAN and HSE06 in our DFT code. HSE06 relaxed it at that spin, aiming at forces under 0.05 eV/Å. Each method was then made self-consistent at that one structure and spin, from HSE06's orbitals. The contact term includes VASP's perturbative term for the core's polarisation at O, which VASP finds with a GGA's potential in every method. It leaves out the frozen core's polarisation at Hf, Y and Zr. No quadrupole coupling is given for Hf, as the field gradient there depends too much on the PAW file or on spin–orbit coupling. No zero-field splitting is given, since this method can't give one for spins on heavier atoms or on separate anions. The calculation is scalar-relativistic, with no spin–orbit coupling, and so has no g shift and no orbital term. It has no vibrations either. Nuclear spins, moments and abundances are from EasySpin's table, after Stone (IAEA INDC(NDS)-0658 and 0650).", "lab_check": "For nuclei other than transition-metal guests' own, the method passed its check against 73 measured couplings of 45 centres: HSE06's median error in a coupling's size was 7%, with 65 within 30%. DD-PBE0's was 7%, r²SCAN's 10% and PBEsol's 19%. HSE06's median error in 16 measured quadrupole couplings' sizes was 8%, and 58 of 71 centres had the point group of their source's model. Signs weren't checked, and many of the measured values were read from abstracts or from others' tables. Another 8 measured centres have no finished calculation.", "known_error": "In tests in HSE06 on a few centres, the largest coupling of the atom with the most spin changed by up to 7% in a cell twice as large (5 centres, in SiC, AlN, Si₃N₄ and HfO₂), by up to 3% with a higher cutoff and finer grids (9 centres), and by under 1% when relaxed further (10). In the first two of those tests, weaker couplings changed by up to 11% and 6%. All of those were at the Γ point. For five more centres in smaller cells of InGaZnO₄, In₂O₃ and ZnO, three of them at a mean-value point, the higher cutoff and finer grids changed none by over 4%. In narrower gaps the spin reaches further, and the errors are larger: for Se⁺ in Si, in PBEsol, 512 sites on a mesh changed the nearest Si's coupling by about 20%, and a weaker one by over a factor of two. Each PAW file was tested on a few small radicals or free ions, against all-electron X2C in PySCF in the same functional, with the coupling's operator by our own code. Each isotope below has VASP's error in a for the worst test with s-like spin, and for the worst with pure p or d spin, whose a comes from polarisation alone, where there was such a test. Those errors are percentages of the all-electron HSE06 value, and a positive one lies on the side away from zero. With p or d spin, much of r²SCAN's and PBEsol's difference from HSE06 in a is this error in the core's treatment, so b and the atoms' spins compare the functionals more fairly. The field gradients weren't tested in that way. Quadrupole couplings of B, Zn, Ga, Ge and In may be somewhat off. Searching 61 defects again, with three times the random moves, found a lower state at 7 of their 183 stable charges (4%).", "definitions": "Couplings are for H = S·A·I, with the state's whole spin S, and include the sign of the isotope's magnetic moment. The isotropic part a is the contact term. The axial part b is half of the dipolar principal value of largest size, so an axial tensor has a + 2b along its axis and a − b across it. At g = 2, 28.0 MHz splits a line by 1 mT. Vzz is the electric field gradient's principal value of largest size, and η is |Vxx − Vyy|/|Vzz|. In the methods other than HSE06, b and Vzz are from the principal values whose axes lie nearest to HSE06's. An atom's spin is the net spin, in electrons, of all the space that is nearer to it than to any other atom, so a vacancy's is shared among its neighbours. The parts by angular momentum are those within its PAW sphere, which misses much of a diffuse orbital and can take in some of a neighbour's. Places are in Å from the defect's middle. They and the axes are in the Cartesian frame of the primitive cell below. A small v is a vacancy.", "notes": ["The search met a lower state, at this charge or another, in which the host had rearranged further or another defect had formed. That state wasn't taken as a start.", "A small a of Zr is rough, and wasn't used in finding the point group. The couplings were calculated with VASP's fine grid doubled. "], "structure_in_HSE06": {"in_words": "One Y lies on a 7-fold site of Zr, with 8 O at 2.14 to 3.04 Å.", "atoms_as_element_x_y_z_spin": ["Y 0.00 0.00 0.00 -0.01", "O 0.76 1.85 -0.79 0.04", "O 1.36 -1.03 1.35 0.00", "O -1.20 -1.37 -1.34 0.00", "O 1.57 -1.04 -1.31 0.00", "O -1.35 -1.34 1.33 0.00", "O -1.92 1.13 -0.84 0.80", "O -0.83 1.19 1.90 0.62", "O -3.12 1.67 1.78 0.33"]}, "spin_on_all_atoms_by_element": {"HSE06": {"Hf": -0.04, "O": 2.08, "Y": -0.01, "Zr": -0.03}, "DD-PBE0": {"Hf": -0.04, "O": 2.07, "Y": -0.01, "Zr": -0.03}, "r²SCAN": {"Hf": -0.04, "O": 2.08, "Y": -0.01, "Zr": -0.03}, "PBEsol": {"Hf": -0.04, "O": 2.07, "Y": 0.0, "Zr": -0.03}}, "isotopes": {"⁸⁹Y": {"I": "1/2", "γ/2π_MHz/T": -2.095, "natural_abundance_percent": 100.0, "tests_on_radicals": {"with pure d spin": "none", "with s-like spin": {"all_electron_a_in_HSE06_MHz": -782, "VASP's_error_percent": {"HSE06": 3, "r²SCAN": 4, "PBEsol": 3}}, "VASP's_error_in_b_in_HSE06_percent": 8}}, "¹⁷O": {"I": "5/2", "γ/2π_MHz/T": -5.774, "Q_barn": -0.0256, "natural_abundance_percent": 0.038, "tests_on_radicals": {"with s-like spin": {"all_electron_a_in_HSE06_MHz": -275, "VASP's_error_percent": {"HSE06": 3, "r²SCAN": 15, "PBEsol": 6}}, "with pure p spin": {"all_electron_a_in_HSE06_MHz": -58.8, "VASP's_error_percent": {"HSE06": 5, "r²SCAN": 69, "PBEsol": 19}}, "VASP's_error_in_b_in_HSE06_percent": 2}}, "¹⁷⁷Hf": {"I": "7/2", "γ/2π_MHz/T": 1.728, "Q_barn": 3.37, "natural_abundance_percent": 18.6, "tests_on_radicals": {"with pure d spin": "none", "with s-like spin": {"all_electron_a_in_HSE06_MHz": 511, "VASP's_error_percent": {"HSE06": 10, "r²SCAN": 10, "PBEsol": 12}}, "VASP's_error_in_b_in_HSE06_percent": -7}}, "⁹¹Zr": {"I": "5/2", "γ/2π_MHz/T": -3.975, "Q_barn": -0.176, "natural_abundance_percent": 11.22, "tests_on_radicals": {"with pure d spin": {"all_electron_a_in_HSE06_MHz": 241, "VASP's_error_percent": {"HSE06": 16, "r²SCAN": 58}}, "with s-like spin": {"all_electron_a_in_HSE06_MHz": -255, "VASP's_error_percent": {"HSE06": -12, "r²SCAN": -9, "PBEsol": -10}}, "VASP's_error_in_b_in_HSE06_percent": 0}}}, "about_the_shells": "No symmetry was imposed on the runs. The approximate point group has those of the crystal's operations that keep the nearby atoms within 0.07 Å (0.2 Å in a flexible network, if its bonds match), and the main spins and their couplings within 15%, in HSE06 or on a mesh if one was run. Spins and tensors are averaged over it, since the supercell and its k-point often have less symmetry than the defect. Where they split like nuclei by more than that, the group found is too low. A shell is the nuclei of one element that lie about as far from the defect's middle and whose principal values match within about 5% of the largest, by symmetry or by chance. Its values are their mean, and its place, neighbours and axis are those of one of them. Only the defect's own atoms, those with the most spin and the most strongly coupled are given, and none that lies nearly as close to the defect's image in the next cell. The values are for one frozen structure, whose spin can be gathered on fewer atoms than ESR finds. A real centre that hops or tunnels between like distortions shows their average, and one on another of the host's sites may differ.", "approximate_point_group": "C1", "shells": [{"nucleus": "⁸⁹Y", "count": 1, "role": "the defect's own", "place_Å": "0.00 0.00 0.00", "from_the_nearest_atom_with_the_most_spin_Å": 2.38, "neighbours": "8 O at 2.14 to 3.04 Å", "spin_on_each_atom": {"HSE06": -0.005, "DD-PBE0": -0.005, "r²SCAN": -0.006, "PBEsol": -0.004}, "spin_in_its_sphere_in_HSE06": {"s": -0.001, "p": -0.002, "d": -0.008, "f": 0.001}, "isotropic_a_MHz": {"HSE06": 2.31, "DD-PBE0": 2.19, "r²SCAN": 2.24, "PBEsol": 1.53}, "axial_b_MHz": {"HSE06": -0.33, "DD-PBE0": -0.33, "r²SCAN": -0.33, "PBEsol": -0.23}, "principal_values_in_HSE06_MHz": [2.75, 2.55, 1.65], "axis_of_b_in_HSE06": "0.12 0.34 0.93"}, {"nucleus": "¹⁷O", "count": 1, "role": "the one with the most spin in HSE06", "place_Å": "-1.92 1.13 -0.84", "neighbours": "1 Zr at 2.13 Å, 1 Hf at 2.19 Å and 1 Y at 2.38 Å", "spin_on_each_atom": {"HSE06": 0.798, "DD-PBE0": 0.768, "r²SCAN": 0.678, "PBEsol": 0.512}, "spin_in_its_sphere_in_HSE06": {"s": 0.012, "p": 0.648}, "isotropic_a_MHz": {"HSE06": -22.6, "DD-PBE0": -20.4, "r²SCAN": -40.8, "PBEsol": -9.91}, "core's_part_of_a_in_HSE06_MHz": 51.4, "axial_b_MHz": {"HSE06": -60.0, "DD-PBE0": -57.9, "r²SCAN": -51.4, "PBEsol": -36.9}, "principal_values_in_HSE06_MHz": [-142, 38.0, 36.8], "axis_of_b_in_HSE06": "0.79 0.46 -0.41", "quadrupole_coupling_eQVzz/h_MHz": {"HSE06": -13.8, "DD-PBE0": -13.2, "r²SCAN": -11.3, "PBEsol": -7.49}, "η_in_HSE06": 0.18}, {"nucleus": "¹⁷O", "count": 1, "place_Å": "-0.83 1.19 1.90", "from_the_nearest_atom_with_the_most_spin_Å": 2.95, "neighbours": "2 Hf at 2.11 to 2.15 Å, 1 O at 2.34 Å and 1 Y at 2.39 Å", "spin_on_each_atom": {"HSE06": 0.619, "DD-PBE0": 0.596, "r²SCAN": 0.547, "PBEsol": 0.468}, "spin_in_its_sphere_in_HSE06": {"s": 0.011, "p": 0.517}, "isotropic_a_MHz": {"HSE06": -25.9, "DD-PBE0": -23.4, "r²SCAN": -39.1, "PBEsol": -14.4}, "core's_part_of_a_in_HSE06_MHz": 41.4, "axial_b_MHz": {"HSE06": -48.3, "DD-PBE0": -46.6, "r²SCAN": -42.9, "PBEsol": -35.4}, "principal_values_in_HSE06_MHz": [-123, 22.8, 21.9], "axis_of_b_in_HSE06": "0.85 -0.49 0.18", "quadrupole_coupling_eQVzz/h_MHz": {"HSE06": -10.4, "DD-PBE0": -10.0, "r²SCAN": -8.93, "PBEsol": -7.12}, "η_in_HSE06": 0.13}, {"nucleus": "¹⁷O", "count": 1, "place_Å": "-3.12 1.67 1.78", "from_the_nearest_atom_with_the_most_spin_Å": 2.93, "neighbours": "2 Hf at 2.06 to 2.34 Å, 1 Zr at 2.18 Å and 1 O at 2.34 Å", "spin_on_each_atom": {"HSE06": 0.33, "DD-PBE0": 0.338, "r²SCAN": 0.34, "PBEsol": 0.333}, "spin_in_its_sphere_in_HSE06": {"s": 0.008, "p": 0.288}, "isotropic_a_MHz": {"HSE06": -22.0, "DD-PBE0": -20.2, "r²SCAN": -28.5, "PBEsol": -13.0}, "core's_part_of_a_in_HSE06_MHz": 23.3, "axial_b_MHz": {"HSE06": -25.5, "DD-PBE0": -25.9, "r²SCAN": -25.5, "PBEsol": -23.5}, "principal_values_in_HSE06_MHz": [-72.9, 5.5, 1.4], "axis_of_b_in_HSE06": "0.99 0.10 0.11", "quadrupole_coupling_eQVzz/h_MHz": {"HSE06": -5.06, "DD-PBE0": -5.14, "r²SCAN": -4.88, "PBEsol": -4.53}, "η_in_HSE06": 0.36}, {"nucleus": "¹⁷O", "count": 1, "place_Å": "-4.41 1.75 -0.69", "from_the_nearest_atom_with_the_most_spin_Å": 2.58, "neighbours": "2 Zr at 2.07 to 2.15 Å and 1 Hf at 2.16 Å", "spin_on_each_atom": {"HSE06": 0.084, "DD-PBE0": 0.096, "r²SCAN": 0.122, "PBEsol": 0.14}, "spin_in_its_sphere_in_HSE06": {"s": 0.002, "p": 0.076}, "isotropic_a_MHz": {"HSE06": -6.03, "DD-PBE0": -5.92, "r²SCAN": -9.38, "PBEsol": -4.88}, "core's_part_of_a_in_HSE06_MHz": 6.17, "axial_b_MHz": {"HSE06": -6.48, "DD-PBE0": -7.35, "r²SCAN": -9.01, "PBEsol": -9.6}, "principal_values_in_HSE06_MHz": [-19.0, 1.44, -0.56], "axis_of_b_in_HSE06": "0.89 -0.44 -0.11", "quadrupole_coupling_eQVzz/h_MHz": {"HSE06": 1.04, "DD-PBE0": 0.98, "r²SCAN": 1.04, "PBEsol": 1.14}, "η_in_HSE06": 0.99}, {"nucleus": "¹⁷O", "count": 1, "place_Å": "1.85 1.65 1.77", "from_the_nearest_atom_with_the_most_spin_Å": 4.61, "neighbours": "2 Hf at 2.08 to 2.13 Å, 1 Zr at 2.20 Å and 1 Y at 3.04 Å", "spin_on_each_atom": {"HSE06": 0.045, "DD-PBE0": 0.049, "r²SCAN": 0.064, "PBEsol": 0.074}, "spin_in_its_sphere_in_HSE06": {"s": 0.001, "p": 0.041}, "isotropic_a_MHz": {"HSE06": -3.85, "DD-PBE0": -3.65, "r²SCAN": -5.52, "PBEsol": -2.81}, "core's_part_of_a_in_HSE06_MHz": 3.38, "axial_b_MHz": {"HSE06": -4.05, "DD-PBE0": -4.29, "r²SCAN": -5.36, "PBEsol": -5.79}, "principal_values_in_HSE06_MHz": [-12.0, 0.26, 0.15], "axis_of_b_in_HSE06": "0.90 0.44 0.09", "quadrupole_coupling_eQVzz/h_MHz": {"HSE06": 0.82, "DD-PBE0": 0.78, "r²SCAN": 0.72, "PBEsol": 0.74}, "η_in_HSE06": 0.6}, {"nucleus": "¹⁷⁷Hf", "count": 1, "place_Å": "-2.42 -0.07 2.62", "from_the_nearest_atom_with_the_most_spin_Å": 3.69, "neighbours": "7 O at 2.05 to 2.22 Å", "spin_on_each_atom": {"HSE06": -0.019, "DD-PBE0": -0.018, "r²SCAN": -0.017, "PBEsol": -0.013}, "spin_in_its_sphere_in_HSE06": {"s": -0.001, "p": -0.001, "d": -0.019}, "isotropic_a_MHz": {"HSE06": -11.1, "DD-PBE0": -10.7, "r²SCAN": -10.5, "PBEsol": -8.68}, "axial_b_MHz": {"HSE06": 0.35, "DD-PBE0": 0.33, "r²SCAN": 0.3, "PBEsol": 0.22}, "principal_values_in_HSE06_MHz": [-11.8, -11.2, -10.4]}, {"nucleus": "⁹¹Zr", "count": 1, "place_Å": "-2.74 2.89 0.01", "from_the_nearest_atom_with_the_most_spin_Å": 2.13, "neighbours": "7 O at 2.08 to 2.19 Å", "spin_on_each_atom": {"HSE06": -0.021, "DD-PBE0": -0.021, "r²SCAN": -0.022, "PBEsol": -0.017}, "spin_in_its_sphere_in_HSE06": {"s": -0.004, "p": -0.001, "d": -0.016}, "isotropic_a_MHz": {"HSE06": 8.22, "DD-PBE0": 7.64, "r²SCAN": 6.97, "PBEsol": 5.61}, "axial_b_MHz": {"HSE06": -0.34, "DD-PBE0": -0.34, "r²SCAN": -0.34, "PBEsol": -0.3}, "principal_values_in_HSE06_MHz": [8.86, 8.26, 7.55], "quadrupole_coupling_eQVzz/h_MHz": {"HSE06": 12.1, "DD-PBE0": 11.6, "r²SCAN": 9.88, "PBEsol": 8.5}, "η_in_HSE06": 0.62}], "agreement_between_methods": {"about": "Each is against HSE06. The overlap is 1 − Σ|s − s′|/Σ(|s| + |s′|) over all atoms, and is 1 where their spins are the same. The counts and the mean are over the shells above that have a principal value of 5 MHz or more in HSE06, and the mean is of the changes' sizes, in the principal value whose axis lies nearest to that of HSE06's largest. DD-PBE0 has nearly HSE06's share of exact exchange in this host, so their agreement is little test.", "DD-PBE0": {"overlap_of_the_atoms'_spins": 0.98, "shells_with_the_same_sign_of_a": "7 of 7", "same_strongest_shell": true, "mean_change_in_the_largest_principal_value_percent": 5}, "r²SCAN": {"overlap_of_the_atoms'_spins": 0.91, "shells_with_the_same_sign_of_a": "7 of 7", "same_strongest_shell": true, "mean_change_in_the_largest_principal_value_percent": 16}, "PBEsol": {"overlap_of_the_atoms'_spins": 0.79, "shells_with_the_same_sign_of_a": "7 of 7", "same_strongest_shell": false, "mean_change_in_the_largest_principal_value_percent": 27}}, "host_crystal": {"space_group": "Pc", "primitive_cell_Å": ["0.0000 5.0511 0.0000", "-0.0077 0.0000 5.0781", "5.2654 0.0000 -0.0080"], "supercell_matrix": [[-2, 1, -1], [1, -2, -1], [-1, -2, 1]], "nearest_image_Å": 12.5}, "run_times": ["a rough start in PBEsol or PBEsol+U, an HSE06 relaxation, and the couplings in HSE06 and then in the three other methods, in VASP (144 atoms): 10,110 s on 16 vCPUs (Intel Xeon)."]}